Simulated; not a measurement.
{"formula": "Sc3MgO", "space_group": "Cm", "property": "plasma frequency and Fermi velocity", "method": {"name": "r²SCAN", "program": "The DFT code and BoltzTraP2 26.3.1", "known_error": "In our tests on 28 metals, its plasma frequencies missed the measured ones by 13% in the median and were mostly too high, most of all in the magnets Fe and FeSn, at 1.7 and 2.6 times the measured."}, "notes": ["BoltzTraP2 interpolated the bands from 2101 irreducible k-points. The sums over the Fermi surface are at 300 K, without spin–orbit coupling. The plasma frequency is Drude's, unscreened. All electrons are taken to have one mean free path λ, which isn't calculated. Correlations that make electrons heavier are left out.", "These are the figures of the magnetic order that is given, and can change much with that order."], "caution": "The crystal's structure or ground state is in some doubt; see the notes after the results.", "values": {"plasma_frequency_eV": 1.35, "rms_fermi_velocity_1e5_m_per_s": 1.64, "resistivity_times_mean_free_path_1e-16_ohm_m2": 48.7, "lowest_plasma_frequency_eV": 1.29, "highest_plasma_frequency_eV": 1.45, "resistivity_times_mean_free_path_along_best_axis_1e-16_ohm_m2": 42.9, "resistivity_times_mean_free_path_along_worst_axis_1e-16_ohm_m2": 53.8, "spin_polarisation_of_current_percent": 19}, "structure": {"cell": {"a": 10.618, "b": 6.496, "c": 5.799, "beta": 90.6}, "sites": [["Sc", "2a", 0, 0, 0], ["Sc", "2a", 0.243, 0, 0.6501], ["Sc", "4b", 0.2494, 0.2525, 0.1644], ["Sc", "4b", 0.4866, 0.2559, 0.4751], ["Mg", "2a", 0.5028, 0, 0.9869], ["Mg", "2a", 0.7404, 0, 0.6483], ["O", "2a", 0.1937, 0, 0.9802], ["O", "2a", 0.8749, 0, 0.2927]], "relaxed_in": "r²SCAN", "starting_structure": "a calculated one from the Alexandria database"}, "ground_state": {"method": "r²SCAN", "program": "dft", "energy_above_hull_meV_per_atom": 98, "magnetic_order": "ferromagnetic", "kind_of_order_is_decided_in_this_method": false}, "notes_on_the_results": {"notes": ["The plasma frequency is 1.45 eV at 4° from [101] and 1.29 across that direction, with a root mean square of 1.35.", "The resistivity times λ is 42.9 × 10⁻¹⁶ Ω m² at 17° from the normal to the bc plane, 50.8 along b and 53.8 at 17° from c, with a harmonic mean of 48.7.", "The mean plasma frequency is 1.04 eV for the majority spin and 0.86 eV for the minority spin, which add in squares. In these sums the two spins have 0.31 and 0.21 states per eV and atom, with root-mean-square velocities of 1.64 and 1.65 × 10⁵ m/s. With one relaxation time, the current's spin polarisation is 19%, in favour of the majority spin.", "The remaining notes are on the crystal's structure and ground state.", "The crystal lies 98 meV per atom above another structure of this formula, one from OQMD in space group Pm-3m.", "The magnetic order is undecided, since the lowest states are too close to rank with confidence. DFT often gives a metal weak moments that the real one lacks, so this one's may not be real."]}, "run_times": {"this_property": ["r²SCAN single point with band energies, 8 runs (10 atoms, 448 k-points, spin-polarised): from 89 s (bands at 105 k-points) to 4.3 min (bands at 320 k-points) on 16 vCPUs (Intel Xeon), summing to 23 min.", "BoltzTraP2, band interpolation and Boltzmann transport, 4 runs (10 atoms): from 3 s (13 bands, 105 irreducible k-points) to 22 s (14 bands, 2,101 irreducible k-points) on 4 vCPUs (AMD EPYC), summing to 35 s.", "Together these used 6.1 vCPU-hours."]}}